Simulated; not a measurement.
{"formula": "Ni2TiGa", "space_group": "Fm-3m", "property": "relaxed structure and ground state", "method": {"name": "rev-vdW-DF2", "program": "VASP 6.6.1", "in_general": "The crystal is relaxed with density functional theory in VASP, a plane-wave PAW code, using rev-vdW-DF2, a nonlocal van der Waals functional, with spin. DFT starts from a learned potential's guess (PET-MAD or PET-OMat) where that lies near the starting structure, and from the starting structure too where the guess goes far. A few collinear magnetic orders are tried wherever a moment survives, and the relaxation keeps the starting symmetry unless such an order lowers it. All this is at 0 K, for perfectly ordered crystals, without zero-point energy, spin–orbit coupling or a Hubbard U. VASP gives the energies, forces and stresses, and our own optimiser moves the atoms and the cell, with the stress corrected for the finite cutoff."}, "structure": {"cell": {"a": 5.857}, "sites": [["Ni", "8c", 0.25, 0.25, 0.25], ["Ti", "4a", 0, 0, 0], ["Ga", "4b", 0.5, 0.5, 0.5]], "relaxed_in": "rev-vdW-DF2", "starting_structure": "a measured one from the Crystallography Open Database", "before_relaxation": {"space_group": "Fm-3m", "cell": {"a": 5.88}, "sites": [["Ni", "8c", 0.25, 0.25, 0.25], ["Ti", "4a", 0, 0, 0], ["Ga", "4b", 0.5, 0.5, 0.5]]}}, "values": {"volume_Å3_per_atom": 12.56, "density_g_per_cm3": 7.77, "formation_energy_eV_per_atom": -0.551, "band_gap_eV": 0.0, "magnetic_order": "none"}, "measured": ["Measured at an unlisted temperature: a = 5.880 Å (Dopovidi Akademii Nauk Ukrains'koi RSR, page 1329, 1962; COD 1522461). The relaxed volume is 1.2% smaller."], "notes_on_the_results": {"notes": ["Relaxed Ni₂TiGa: space group Fm-3m, 4 atoms in the primitive cell, 12.56 Å³ per atom, 7.77 g/cm³", "Neighbours: Ni has 4 Ti at 2.54 Å, 4 Ga at 2.54 Å and 6 Ni at 2.93 Å. Ti has 8 Ni at 2.54 Å and 6 Ga at 2.93 Å. Ga has 8 Ni at 2.54 Å and 6 Ti at 2.93 Å.", "Formation energy: −0.551 eV per atom, from ferromagnetic fcc Ni (space group Fm-3m), ω-Ti (space group P6/mmm; rev-vdW-DF2 puts this form 11 meV per atom lower than hcp Ti) and α-Ga (space group Cmce).", "Magnetism: no moments. No lower state came from starting with parallel or opposed spins.", "Band gap (rev-vdW-DF2): none, so it is a metal. The density of states at the Fermi level, averaged over about 0.1 eV, is 0.90 per eV per atom."]}, "run_times": {"this_calculation": ["VASP, rev-vdW-DF2 single point, 15 runs (light settings): from 24 s (4 atoms, 5×5×5 k-mesh, spin-polarised) to 3.6 min (8 atoms, 256 k-points, spin-polarised) on 16 vCPUs, summing to 20 min.", "The learned potential PET-OMat, finite-difference Hessian to precondition DFT's relaxation, 2 runs (4 atoms): 6 to 7 s each on 4 vCPUs (Intel Xeon).", "VASP, rev-vdW-DF2 relaxation, 2 runs (4 atoms): 73 s (7×7×7 k-mesh, 3 steps) and 1.9 min (13×13×13 k-mesh, 4 steps) on 16 vCPUs (AMD EPYC).", "VASP, rev-vdW-DF2 single point with band energies (4 atoms, 1,024 k-points, bands at 96 k-points): 73 s on 16 vCPUs (Intel Xeon).", "Together these used 6.4 vCPU-hours."]}}